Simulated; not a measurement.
{"formula": "CaCoN", "space_group": "P4/mmm", "property": "band gap and magnetic moments under pressure", "method": {"name": "r²SCAN, from cells of slightly less and more volume with the shape and atoms relaxed, at 0 K", "program": "dft", "known_error": "In our tests of r²SCAN on nine mostly stiff crystals without moments, the gap's dE/d ln V was on average 1.0 eV from the measured one and its dE/dP 7 meV per GPa, though a soft crystal's error per GPa can be many times that, and those tests say nothing of a magnet's slopes."}, "notes": ["The remaining notes are on the crystal's structure and ground state.", "r²SCAN can choose the wrong magnetic order, or give one to a crystal that really has none."], "caution": "The crystal's structure or ground state is in some doubt; see the notes after the results.", "values": {"gap_slope_with_pressure_meV_per_GPa": -38.8, "gap_slope_with_log_volume_eV": 3.64, "least_direct_gap_slope_with_log_volume_eV": 3.43, "log_moment_slope_with_log_volume": 0.6, "hydrostatic_bulk_modulus_GPa": 93.9}, "structure": {"cell": {"a": 3.574, "c": 3.528}, "sites": [["Ca", "1a", 0, 0, 0], ["Co", "1d", 0.5, 0.5, 0.5], ["N", "1c", 0.5, 0.5, 0]], "relaxed_in": "r²SCAN", "starting_structure": "a calculated one from the Alexandria database"}, "ground_state": {"method": "r²SCAN", "program": "dft", "energy_above_hull_meV_per_atom": 23, "band_gap_eV": 0.19, "magnetic_order": "antiferromagnetic"}, "notes_on_the_results": {"notes": ["With 1% less and more volume (steps of 0.01 in ln V), and the shape and atoms relaxed, in the same magnetic order, the pressure changes by +0.96 and −0.92 GPa, which is a bulk modulus of 93.9 GPa. Each 1% of volume changes a by 0.43% and c by 0.14%.", "The r²SCAN gap changes by −37 meV when squeezed and by +36 meV when stretched, so dE/d ln V is 3.64 eV and dE/dP is −38.8 meV per GPa.", "The least direct gap changes by −34 meV when squeezed and by +34 meV when stretched, so its dE/d ln V is 3.43 eV and its dE/dP is −36.5 meV per GPa.", "The integral of the spin density's size, which is 0.59 μB per atom, changes by −0.60% when squeezed and by +0.60% when stretched, so d ln m/d ln V is 0.60.", "The remaining notes are on the crystal's structure and ground state.", "The crystal lies 23 meV per atom above another structure of this formula, one built by analogy with a form of CaNiN, in space group P4_2/mmc.", "Calculated moments can open a gap as narrow as this crystal's in one that is really a metal, as r²SCAN's do in TaSe₂, though a real gap may also be wider."]}, "run_times": {"this_property": ["r²SCAN relaxation in a fixed cell, 5 runs (6 atoms, 432 k-points, spin-polarised, 1 step): 4 to 6 s each on 16 vCPUs, summing to 26 s.", "r²SCAN single point with band energies, 3 runs (6 atoms, 432 k-points, bands at 146 k-points, spin-polarised): 26 to 29 s each on 4 vCPUs (Intel Xeon), summing to 83 s.", "Together these used 12 vCPU-minutes."]}}